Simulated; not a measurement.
{"formula": "Ca8MgN4", "space_group": "I4/m", "property": "electric field gradients and quadrupole couplings", "method": {"name": "r²SCAN", "program": "dft", "known_error": "In our tests on 74 crystals, none a known magnet or with a U, 83 quadrupole couplings lay typically 10% from the measured ones, but small ones can be far off, and in four salts with nearly degenerate d orbitals Fe's Mössbauer splittings were mostly 1.6 to 3 times too large."}, "notes": ["The gradients are for atoms at rest. Vzz is the tensor's principal value of largest size. A coupling is the size of eQVzz/h, for the isotope's tabulated quadrupole moment Q (Stone, IAEA, INDC(NDS)-0833, 2021). A site's number counts its element's sites in the structure's order.", "The gradients are those of the magnetic state, whose order, uneven filling of the orbitals or slight distortion can give a site a gradient or an asymmetry that the structure's symmetry forbids. Where it makes a site's atoms differ, the largest is given. An NQR line leaves out the hyperfine field of that order, which would split it."], "caution": "Some of these results are doubtful; see the notes after them.", "structure": {"cell": {"a": 12.674, "c": 3.598}, "sites": [["Ca", "8h", 0.0417, 0.3341, 0], ["Ca", "8h", 0.2995, 0.3447, 0], ["Mg", "2a", 0, 0, 0], ["N", "8h", 0.1547, 0.6676, 0]], "relaxed_in": "r²SCAN", "starting_structure": "a calculated one from the Alexandria database"}, "values": {"sites": {"Ca1": {"Vzz_1e21_V_per_m2": 6.98, "asymmetry": 0.8, "isotope": "43Ca", "quadrupole_coupling_size_MHz": 6.89, "highest_NQR_line_MHz": 1.38}, "Ca2": {"Vzz_1e21_V_per_m2": -0.61, "asymmetry": 1.0, "isotope": "43Ca", "quadrupole_coupling_size_MHz": 0.606, "highest_NQR_line_MHz": 0.116}, "Mg": {"Vzz_1e21_V_per_m2": 0.94, "asymmetry": 0.0, "isotope": "25Mg", "quadrupole_coupling_size_MHz": 4.54, "highest_NQR_line_MHz": 1.36}, "N": {"Vzz_1e21_V_per_m2": -1.2, "asymmetry": 0.5, "Vzz_axis": "along c", "isotope": "14N", "quadrupole_coupling_size_MHz": 0.591, "highest_NQR_line_MHz": 0.517}}}, "ground_state": {"method": "r²SCAN", "program": "dft", "energy_above_hull_meV_per_atom": 56, "magnetic_order": "ferromagnetic", "kind_of_order_is_decided_in_this_method": false}, "notes_on_the_results": {"notes": ["By Löwdin's projections, N's p orbital along the axis of Vzz holds 1.48 electrons, and the two across it 1.44 each on average. These counts move charge from anions to cations, so they compare only between sites with like neighbours, and to about 0.03 electron. In our tests an imbalance of under 0.2 electron followed the gradient poorly.", "At Ca1, Ca2 and Mg, a coarser mesh of k-points may change the gradient by up to a quarter, or by 0.04 × 10²¹ V/m² where it is small.", "Where the asymmetry is near 1, Vzz's sign and axis say little.", "The remaining notes are on the crystal's structure and ground state.", "The magnetic order is undecided, since no order with opposed spins was tried. DFT often gives a metal weak moments that the real one lacks, so this one's may not be real."]}, "run_times": {"this_property": ["r²SCAN single point with electric field gradients, 2 runs (13 atoms, spin-polarised): 26 s (324 k-points) and 41 s (625 k-points) on 16 vCPUs (AMD EPYC).", "r²SCAN single point (13 atoms, 324 k-points, spin-polarised): 31 s on 16 vCPUs (AMD EPYC).", "Together these used 26 vCPU-minutes."]}}